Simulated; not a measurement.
{"formula": "Sr4Ge2Bi5", "space_group": "P2/m", "property": "orbital make-up of the electronic states", "method": {"name": "r²SCAN+rVV10, with Löwdin's projections of the states", "program": "our DFT code", "known_error": "In our tests on 61 crystals, our DFT code and VASP agreed within 0.05 eV on a centre and 1 point on a share nine times in ten, but another choice of orbitals often changes a share by 10 to 60% of itself, and typically moves a centre by 0.1 eV, or by 0.3 for an early metal's d and 0.7 for a metal's p."}, "notes": ["Our DFT code projects the states on free atoms' orbitals, made orthogonal by Löwdin's method, and our own script averages over energy, so counts and shares are approximate.", "A shell's centre is the mean energy of the middle 80% of its filled states, over all its element's atoms, and its marks are the means around their 10% and 90% points. Its count includes its share of the bonds, so a formally empty shell has one too.", "Energies are from the Fermi level, and states are counted down to −17 eV. A shell may have gaps between its marks, so its centre is a mean and needn't be a level. Weight in a distant band can pull a mark far out, and the centre too.", "Densities of states are of both spins, and are converged to about 5%, except beside narrow peaks and in dips. Those at the Fermi level are averaged over about 0.1 eV, so beside a steep edge they take in its tail.", "The rest of the states lies in shells that aren't named, such as most elements' outer s, or in no orbital, as between the atoms. Most metals' empty p shells aren't projected on, so their neighbours' counts and shares take in part of that weight.", "The empty d shell of Sr is projected on for the shares, and not for the counts.", "The d shell of Sr is wide enough to take in part of the neighbours' states, so its weight at the Fermi level can be too high.", "These states are calculated without spin–orbit coupling, which would split Bi 6p."], "structure": {"cell": {"a": 7.906, "b": 4.648, "c": 9.674, "beta": 95.8}, "sites": [["Sr", "2m", 0.2626, 0, 0.5801], ["Sr", "2m", 0.2907, 0, 0.134], ["Ge", "2n", 0.4255, 0.5, 0.3792], ["Bi", "1b", 0, 0.5, 0], ["Bi", "2n", 0.0526, 0.5, 0.3342], ["Bi", "2n", 0.3551, 0.5, 0.8474]], "relaxed_in": "r²SCAN+rVV10", "starting_structure": "a calculated one from the Alexandria database"}, "values": {"filled_shells": {"Ge 4s": {"electrons_per_atom": 1.6, "centre_eV": -8.3, "lower_mark_eV": -11.0, "upper_mark_eV": -4.2}, "Ge 4p": {"electrons_per_atom": 3.3, "centre_eV": -2.42, "lower_mark_eV": null, "upper_mark_eV": -0.5}, "Bi 6s": {"electrons_per_atom": 1.9, "centre_eV": -10.78, "lower_mark_eV": -12.1, "upper_mark_eV": -6.7}, "Bi 6p": {"electrons_per_atom": 3.8, "centre_eV": -2.29, "lower_mark_eV": -4.9, "upper_mark_eV": -0.6}}, "states_at_the_fermi_level_per_eV_per_atom": 0.41, "mean_states_per_eV_per_atom_in_ranges_from_the_fermi_level": {"−1.5 to 0 eV": 0.55, "−0.3 to 0 eV": 0.43, "0 to 0.3 eV": 0.39, "0 to 1.5 eV": 0.38}, "shares_at_the_fermi_level_percent": {"Bi 6p": 52, "Sr 4d": 22, "Ge 4p": 16, "Bi 6s": 3, "Ge 4s": 3, "the rest": 4}, "states_at_the_fermi_level_per_eV_per_atom_of_its_element": {"Sr 4d": 0.24, "Ge 4s": 0.062, "Ge 4p": 0.36, "Bi 6s": 0.031, "Bi 6p": 0.47}}, "ground_state": {"method": "r²SCAN+rVV10", "program": "our DFT code", "energy_above_hull_meV_per_atom": 69, "magnetic_order": "none"}, "notes_on_the_results": {"notes": ["Part of Ge 4p lies far down, among the s bands, which pull its lower mark down to −6.7 eV, so that isn't given as a value.", "Within 1.5 eV of the Fermi level the density of states, per eV and atom and averaged over about 0.1 eV, is highest (0.81) at −1.45 eV. Within 1.5 eV of the Fermi level it is lowest (0.27) at +0.65 eV."]}, "run_times": {"this_property": ["Our DFT code, r²SCAN+rVV10 single point with density of states, 2 runs (11 atoms, 160 k-points, 882-point k-mesh for the density of states): 52 to 54 s each on 16 vCPUs (AMD EPYC).", "Of these, the runs added for the analysis of the shells (methods run: r²SCAN+rVV10) used 14 vCPU-minutes.", "Of these, the runs added for the analysis of the Fermi level (methods run: r²SCAN+rVV10) used 14 vCPU-minutes.", "A calculation may also rest on runs that weren't added for it."]}}